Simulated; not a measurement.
{"formula": "Mn2Zr3Se8", "space_group": "C2/m", "property": "Bader charges", "method": {"name": "r²SCAN+rVV10, with Bader's analysis of the density", "program": "our DFT code", "known_error": "In our tests on over 100 crystals, our DFT code's and VASP's mean charges of an element differed by 0.01 e in the median, and by about 0.3 e at most, in perchlorates, where our DFT code's match a calculation with all the electrons."}, "notes": ["Sites are numbered by element in the order of the structure's list, and are given only where an element's atoms differ by 0.05 e or more.", "A Bader charge is not an oxidation state: in a salt it's usually smaller, and in an alloy it also counts how the atoms share the space.", "Our own script averages the atoms' charges, and gives any maximum of the density on a bond between two like atoms of a non-metal or metalloid to those atoms.", "The remaining notes are on the crystal's structure and ground state.", "Without a U, the gap in r²SCAN+rVV10 of a compound with moments on an open d shell can be several times too narrow.", "r²SCAN+rVV10 can choose the wrong magnetic order, or give one to a crystal that really has none."], "caution": "The crystal's structure or ground state is in some doubt; see the notes after the results.", "values": {"mean_charges_e": {"Mn": 1.19, "Zr": 2.04, "Se": -1.06}, "charges_of_unlike_sites_e": {"Se1": -1.1, "Se2": -0.99, "Se3": -1.08}, "mean_basin_volumes_Å3": {"Mn": 12.3, "Zr": 13.4, "Se": 31.4}}, "structure": {"cell": {"a": 13.296, "b": 7.658, "c": 6.62, "beta": 110.38}, "sites": [["Mn", "4i", 0.2524, 0, 0.4919], ["Zr", "2a", 0, 0, 0], ["Zr", "4h", 0, 0.2607, 0.5], ["Se", "4i", 0.1245, 0, 0.7567], ["Se", "4i", 0.3741, 0, 0.2542], ["Se", "8j", 0.125, 0.2455, 0.2543]], "relaxed_in": "r²SCAN+rVV10", "starting_structure": "a calculated one from the Alexandria database"}, "ground_state": {"method": "r²SCAN+rVV10", "program": "our DFT code", "energy_above_hull_meV_per_atom": 51, "magnetic_order": "antiferromagnetic"}, "notes_on_the_results": {"notes": ["The remaining notes are on the crystal's structure and ground state.", "The crystal's relaxation moved far from the starting structure."]}, "run_times": {"this_property": ["Our DFT code, r²SCAN+rVV10 single point with Bader charges (26 atoms, 72 k-points, spin-polarised): 84 s on 16 vCPUs (AMD EPYC)."]}}